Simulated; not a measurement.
{"formula": "In3Al", "space_group": "R-3m", "property": "Bader charges", "method": {"name": "r²SCAN, with Bader's analysis of the density", "program": "our DFT code", "known_error": "In our tests on over 100 crystals, our DFT code's and VASP's mean charges of an element differed by 0.01 e in the median, and by about 0.3 e at most, in perchlorates, where our DFT code's match a calculation with all the electrons."}, "notes": ["Sites are numbered by element in the order of the structure's list, and are given only where an element's atoms differ by 0.05 e or more.", "A Bader charge is not an oxidation state: in a salt it's usually smaller, and in an alloy it also counts how the atoms share the space.", "Our own script averages the atoms' charges, and gives any maximum of the density on a bond between two like atoms of a non-metal or metalloid to those atoms.", "Electrons between the atoms, as in an electride, count as an atom's unless the density has a maximum there."], "values": {"mean_charges_e": {"In": -0.05, "Al": 0.16}, "charges_of_unlike_sites_e": {"In1": 0.04, "In2": -0.1}, "mean_basin_volumes_Å3": {"In": 25.3, "Al": 19.9}}, "structure": {"cell": {"a": 3.239, "c": 31.652}, "sites": [["In", "3a", 0, 0, 0], ["In", "6c", 0, 0, 0.243], ["Al", "3b", 0, 0, 0.5]], "relaxed_in": "r²SCAN", "starting_structure": "a calculated one from the Alexandria database"}, "ground_state": {"method": "r²SCAN", "program": "our DFT code", "energy_above_hull_meV_per_atom": 131, "magnetic_order": "none"}, "notes_on_the_results": {"notes": ["The remaining notes are on the crystal's structure and ground state.", "Another structure of this formula, one built by analogy with a form of TlIn₃, in space group P4/mmm, lies 9 meV per atom below the crystal."]}, "run_times": {"this_property": ["Our DFT code, r²SCAN single point with Bader charges (4 atoms, 2,646 k-points): 15 s on 4 vCPUs (AMD EPYC)."]}}